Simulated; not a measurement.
{"formula": "YCuO2", "space_group": "P6_3/mmc", "property": "spin–orbit splittings at the band edges", "method": {"name": "r²SCAN with spin–orbit coupling", "program": "dft", "known_error": "In our tests on 11 semiconductors with no atom heavier than tellurium, r²SCAN's split-off energies were typically 5% under the measured ones (in Carrier and Wei, arXiv:cond-mat/0403409), while its gaps are usually too narrow, and its spin splittings have had only one test against measurement (Sakano et al., arXiv:1205.3005)."}, "notes": ["The bands, and so the gap, were made self-consistent with spin–orbit coupling, with no atom moved.", "The crystal has an inversion, which with time reversal keeps every level twofold, so no band's spins are split.", "The remaining notes are on the crystal's structure and ground state.", "r²SCAN binds monovalent Cu in oxides too weakly against divalent Cu and the metal, by about 0.1 eV for each Cu atom in our test against measurement. So it makes Cu₂O unstable against CuO and Cu, though the real one is stable.", "r²SCAN puts Cu's and Ag's filled d levels too high, so such a compound's gap is typically 0.8 to 1.5 eV too narrow, and can close."], "structure": {"cell": {"a": 3.533, "c": 11.329}, "sites": [["Y", "2a", 0, 0, 0], ["Cu", "2c", "1/3", "2/3", 0.25], ["O", "4f", "1/3", "2/3", 0.0904]], "relaxed_in": "r²SCAN", "starting_structure": "a calculated one from the Materials Project"}, "values": {"r²SCAN_gap_without_the_coupling_eV": 2.96, "r²SCAN_gap_with_the_coupling_eV": 2.94, "valence_top_at": "H", "conduction_bottom_at": "M", "valence_spin_splitting_meV": 0, "valence_spin_splitting_coefficient_α_eV_Å": 0, "conduction_spin_splitting_meV": 0, "conduction_spin_splitting_coefficient_α_eV_Å": 0}, "measured": ["Measured on CuYO2 (phase not stated): optical gap 3.5 eV."], "ground_state": {"method": "r²SCAN", "program": "dft", "energy_above_hull_meV_per_atom": 20, "magnetic_order": "none"}, "notes_on_the_results": {"notes": ["Without the coupling, neither edge is a threefold level that lies clear of the other bands, so no split-off energy is given."]}, "run_times": {"this_property": ["r²SCAN+SOC single point with band energies (8 atoms, 98 k-points, with a search for the band edges): 34 s on 16 vCPUs (AMD EPYC)."]}}